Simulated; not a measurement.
{"formula": "LaAgO2", "space_group": "P6_3/mmc", "property": "relaxed structure and formation energy", "method": {"name": "r²SCAN", "program": "dft", "known_error": "On oxides and halides in our tests, it missed measured formation enthalpies by 0.07 eV per atom and volumes by 1% on average. Its competing phases and elements may have used any of our builds. Put on one zero, their energies agreed within 0.13 meV per atom in nine of ten, but about one magnetic run in fifty ended in another state."}, "notes": ["A learned potential took the relaxation's first steps, and DFT finished it. No distortion of lower symmetry was looked for, except any that an order of spins or orbitals brings, so the crystal may be unstable against one.", "The hull is built from a list of measured and predicted phases of these elements, in the same method. Most of those were relaxed by a learned potential and then loosely by DFT, which in a few left the potential's cell as it was.", "In our tests the cohesive energies of 22 transition metals missed by 0.4 eV per atom on average, and a compound carries its elements' errors in proportion.", "The formation energy is relative to fcc Ag, double hcp La and O₂ molecules.", "The relaxed crystal is itself among the listed phases, one from the Materials Project.", "r²SCAN puts Cu's and Ag's filled d levels too high, so such a compound's gap is typically 0.8 to 1.5 eV too narrow, and can close."], "caution": "Some of these results are doubtful; see the notes after them.", "values": {"formation_energy_eV_per_atom": -2.369, "energy_above_hull_meV_per_atom": 23, "cohesive_energy_eV_per_atom": 5.49, "band_gap_eV": 3.31, "gap_is_direct": false, "least_direct_gap_eV": 3.38, "density_g_per_cm3": 5.95, "volume_Å3_per_atom": 19.44, "magnetic_order": "none", "dimensions_of_bonding": 3, "is_polar": false, "nearest_neighbours_Å": {"Ag–O": 2.04, "La–O": 2.44}, "neighbours": {"Ag": "2 O at 2.04 Å (180° apart)", "La": "6 O at 2.44 Å", "O": "1 Ag at 2.04 Å and 3 La at 2.44 Å"}, "shortest_distances_of_other_pairs_Å": {"Ag–La": 3.79, "Ag–Ag": 3.82, "La–La": 3.82}, "lowest_mixture_of_other_formulas": [{"formula": "La2AgO4", "space_group": "I4/mmm", "share_of_atoms": 0.875, "formation_energy_eV_per_atom": -2.733, "structure_is_by_analogy": true}, {"formula": "Ag", "share_of_atoms": 0.125}], "energy_above_that_mixture_meV_per_atom": 23}, "structure": {"cell": {"a": 3.82, "c": 12.306}, "sites": [["Ag", "2c", "1/3", "2/3", 0.25], ["La", "2a", 0, 0, 0], ["O", "4f", "1/3", "2/3", 0.0843]], "relaxed_in": "r²SCAN", "before_relaxation": {"source": "a calculated one from the Materials Project", "space_group": "P6_3/mmc", "cell": {"a": 3.816, "c": 12.281}, "sites": [["Ag", "2c", "1/3", "2/3", 0.25], ["La", "2a", 0, 0, 0], ["O", "4f", "1/3", "2/3", 0.0842]]}}, "notes_on_the_results": {"notes": ["Through its 6 O, La shares edges with 6 La. That count leaves out Ag.", "Another structure of this formula, one from the Materials Project in space group R-3m, is level with the crystal, and has nearly the same volume.", "No moments survive from a start with parallel spins.", "The band gap is indirect, from K to Γ. The least direct gap lies at Γ."]}, "run_times": {"relaxation_and_ground_state": ["The learned potential PET-MAD, first guess at the structure, which DFT may not use (8 atoms): 12 s on 4 vCPUs (Intel Xeon).", "r²SCAN single point, 2 runs (8 atoms): 7 s (300 k-points) and 9 s (72 k-points, spin-polarised) on 4 vCPUs (AMD EPYC).", "r²SCAN relaxation (8 atoms, 72 k-points, 5 steps): 11 s on 4 vCPUs (AMD EPYC).", "r²SCAN single point with band energies, 3 runs (8 atoms, 72 k-points): from 5 s (bands at 10 k-points) to 9 s (bands at 63 k-points) on 4 vCPUs (AMD EPYC), summing to 22 s.", "Together these used 4.1 vCPU-minutes."]}}